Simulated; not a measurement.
{"series": "The size of Cu on a site in metals", "what_changes": "the host", "about": "These values are gathered from the members' own records, and the series may have further members that aren't given here. A pair of members is compared in the methods that have both. The methods disagree on it if two put it in opposite orders, each by more than any stated margin, and it's otherwise too close to tell if one is within that margin. Signs are counted likewise. A percentage is null where the mean size is within the margin. Agreement between methods doesn't show that they're right.", "quantities": [{"quantity": "the relaxation volume, in Å³", "methods_and_checks": ["Plane-wave PAW DFT, from supercells' stresses, with each method on its own lattice. On about 4×4×4 k-points the main method (PBEsol, or RPBE in Fe, Co and Ni) missed 63 measured volumes of solutes and vacancies in elemental metals by just over 25% of their mean size on average, with every clear sign right, which narrowly fails a mark that was set beforehand. It was worst in iron and for both vacancies that were checked, whose contractions came out about twice the measured ones. No compound was checked. The series' departures from straight lines depend on the k-mesh, and are unsure."], "members": [{"member": "bcc Fe", "RPBE": 3.4, "PBEsol": 0.5}, {"member": "bcc Mo", "PBEsol": -3.0, "r²SCAN": -3.2, "RPBE": -2.7}, {"member": "bcc Nb", "PBEsol": -5.7, "r²SCAN": -6.0, "RPBE": -5.3}, {"member": "bcc Ta", "PBEsol": -5.3, "r²SCAN": -5.6, "RPBE": -5.1}, {"member": "bcc W", "PBEsol": -3.0, "r²SCAN": -3.0, "RPBE": -2.7}, {"member": "fcc Ag", "note": "In this host even 6×6×6 k-points leave a solute's relaxation volume somewhat uncertain.", "PBEsol": -4.8, "r²SCAN": -5.3, "RPBE": -5.9}, {"member": "fcc Al", "PBEsol": -6.6, "r²SCAN": -5.5, "RPBE": -5.9}, {"member": "fcc Au", "PBEsol": -4.7, "r²SCAN": -5.1, "RPBE": -5.1}, {"member": "fcc Co", "RPBE": 1.0, "PBEsol": 0.7}, {"member": "fcc Ir", "PBEsol": -1.9, "r²SCAN": -1.9, "RPBE": -1.6}, {"member": "fcc Ni", "RPBE": 1.0, "PBEsol": 0.8}, {"member": "fcc Pt", "PBEsol": -3.2, "RPBE": -3.1}, {"member": "fcc Rh", "PBEsol": -1.5, "r²SCAN": -1.5, "RPBE": -1.3}, {"member": "hcp Co", "RPBE": 1.1, "PBEsol": 0.9}, {"member": "hcp Ru", "PBEsol": -1.2, "r²SCAN": -1.3, "RPBE": -0.9}, {"member": "hcp Ti", "PBEsol": -6.1, "r²SCAN": -6.5, "RPBE": -5.9}], "agreement": {"margin": 0.7, "PBEsol against RPBE": {"on_each_member's_sign": {"agree": 14, "disagree": 0, "too_close_to_tell": 2}, "on_each_pair's_order": {"agree": 97, "disagree": 0, "too_close_to_tell": 23}, "mean_difference": -0.319, "mean_absolute_difference_as_percent_of_the_mean_size": 15.6, "mean_absolute_difference_in_changes_between_members_as_percent_of_their_mean_size": 19.3}, "r²SCAN against RPBE": {"on_each_member's_sign": {"agree": 11, "disagree": 0}, "on_each_pair's_order": {"agree": 38, "disagree": 0, "too_close_to_tell": 17}, "mean_difference": -0.227, "mean_absolute_difference_as_percent_of_the_mean_size": 10.6, "mean_absolute_difference_in_changes_between_members_as_percent_of_their_mean_size": 19.9}}}]}